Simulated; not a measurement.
{"formula": "Sr5Al9", "space_group": "R-3m", "property": "vacancy", "of": {"defect": "Al vacancy", "site": ["Al", "6c", 0, 0, 0.3764], "charge": 0}, "method": {"name": "r²SCAN supercell, relaxed in a fixed cell", "program": "dft", "known_error": "In 25 pure metals the vacancy's energy was 0.3 eV from the measured one on average and up to 1.1 eV off; no alloy or metallic compound was checked, and of magnetic compounds only two oxides, whose O vacancies were 0.3 and 0.9 eV too high."}, "notes": ["It is in a supercell of 56 atoms that repeats every 11.7 Å.", "Its cell was run without spin, so no moment was looked for.", "In the compound the chemical potential of Al is at most its element's, and wherever it is lower, the vacancy costs less by as much.", "An element's sites are numbered in the order in which the structure lists them."], "structure": {"cell": {"a": 5.861, "c": 35.612}, "sites": [["Sr", "3a", 0, 0, 0], ["Sr", "6c", 0, 0, 0.1832], ["Sr", "6c", 0, 0, 0.283], ["Al", "3b", 0, 0, 0.5], ["Al", "6c", 0, 0, 0.3764], ["Al", "18h", 0.1632, 0.8368, 0.1011]], "relaxed_in": "r²SCAN", "starting_structure": "a measured one from the Crystallography Open Database"}, "values": {"formation_energy_with_its_atom_put_in_its_element_eV": 1.37, "the_same_with_no_atom_moved_eV": 1.48, "element_as": "fcc Al (space group Fm-3m)", "change_of_net_moment_muB": null}, "ground_state": {"method": "r²SCAN", "program": "dft", "energy_above_hull_meV_per_atom": 0, "magnetic_order": "none"}, "notes_on_the_results": {"notes": ["Of the sites that DFT relaxed, the cheapest is Al2.", "Relaxing moves the nearest atoms: 3 Al by 0.02 Å inwards.", "A learned potential (PET-OMat) gave DFT its first guesses, and found no other low minimum by pushing the atoms around this vacancy. Also relaxed: Al3, 0.03 eV higher (its largest move is Al's 0.18 Å); Al1, 0.40 eV higher (its largest move is Al's 0.15 Å). Part of that comparison is only on the relaxation's coarser k-points."]}, "run_times": {"this_property": ["The learned potential PET-OMat, relaxations of a supercell with a vacancy (55 atoms, 3 defect positions): 30 s on 16 vCPUs (AMD EPYC).", "r²SCAN relaxation in a fixed cell, 4 runs (16 k-points): from 23 s (56 atoms, 5 steps) to 58 s (55 atoms, 4 steps) on 16 vCPUs (Intel Xeon), summing to 2.2 min.", "r²SCAN single point, 6 runs: from 8 s (14 atoms, 400 k-points) to 1.8 min (55 atoms, 100 k-points) on 16 vCPUs, summing to 3.8 min.", "r²SCAN single point (14 atoms, 64 k-points): 9 s on 4 vCPUs (Intel Xeon).", "Together these used 1.8 vCPU-hours.", "Its runs, timed or not, include those on the perfect crystal, but not any shared ones behind its element's energy."]}}